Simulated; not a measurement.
{"formula": "La2IrPd3Sb4", "space_group": "P-4m2", "property": "electric field gradients and quadrupole couplings", "method": {"name": "r²SCAN", "program": "our DFT code", "known_error": "These runs use's own PAW data, which differ from the ground state's."}, "notes": ["The gradients are for atoms at rest. Vzz is the tensor's principal value of largest size. A coupling is the size of eQVzz/h, for the isotope's tabulated quadrupole moment Q (Stone, IAEA, INDC(NDS)-0833, 2021). A site's number counts its element's sites in the structure's order.", "Spin–orbit coupling is left out, which can move the gradients at and beside Ir and Sb. In our tests it moved some heavy elements' by next to nothing, and Bi's in Bi₂Se₃ by over half."], "caution": "Some of these results are doubtful; see the notes after them.", "structure": {"cell": {"a": 4.651, "c": 10.513}, "sites": [["La", "2g", 0, 0.5, 0.2379], ["Ir", "1a", 0, 0, 0], ["Pd", "1b", 0.5, 0.5, 0], ["Pd", "2g", 0, 0.5, 0.6276], ["Sb", "1c", 0.5, 0.5, 0.5], ["Sb", "1d", 0, 0, 0.5], ["Sb", "2g", 0, 0.5, 0.875]], "relaxed_in": "r²SCAN", "starting_structure": "a calculated one from the Alexandria database"}, "values": {"sites": {"La": {"Vzz_1e21_V_per_m2": -1.53, "asymmetry": 0.4, "isotope": "139La", "quadrupole_coupling_size_MHz": 7.61, "highest_NQR_line_MHz": 1.6}, "Ir": {"Vzz_1e21_V_per_m2": -11.0, "asymmetry": 0.0, "Vzz_axis": "along c", "isotope": "191Ir", "quadrupole_coupling_size_MHz": 217, "highest_NQR_line_MHz": 109}, "Pd1": {"Vzz_1e21_V_per_m2": null}, "Pd2": {"Vzz_1e21_V_per_m2": -0.97, "asymmetry": 0.58, "isotope": "105Pd", "quadrupole_coupling_size_MHz": 15.4, "highest_NQR_line_MHz": 4.38}, "Sb1": {"Vzz_1e21_V_per_m2": -19.1, "asymmetry": 0.0, "isotope": "121Sb", "quadrupole_coupling_size_MHz": 250, "highest_NQR_line_MHz": 75.1}, "Sb2": {"Vzz_1e21_V_per_m2": -20.3, "asymmetry": 0.0, "isotope": "121Sb", "quadrupole_coupling_size_MHz": 267, "highest_NQR_line_MHz": 80.0}, "Sb3": {"Vzz_1e21_V_per_m2": 2.17, "asymmetry": 0.88, "isotope": "121Sb", "quadrupole_coupling_size_MHz": 28.5, "highest_NQR_line_MHz": 7.68}}}, "ground_state": {"method": "r²SCAN", "program": "our DFT code", "energy_above_hull_meV_per_atom": 67, "magnetic_order": "none"}, "notes_on_the_results": {"notes": ["In 10²¹ V/m², Vzz comes out as +0.35 (asymmetry 0.00) at Pd1. That isn't given as a value, since it changes much with the k-points.", "By Löwdin's projections in our DFT code, Ir's d orbitals hold 8.26 electrons, and dxy + dx²−y² − (dxz + dyz)/2 − dz² is −0.02, with z along the axis of Vzz. These counts move charge from anions to cations, so they compare only between sites with like neighbours, and to about 0.03 electron. A positive imbalance makes Vzz more positive, but uneven p orbitals, which aren't counted, often outweigh it.", "The gradient at Pd2 is what is left of large parts that cancel. In our repeats of gradients over 0.3 × 10²¹ V/m² that passed our other checks, our DFT code's and VASP's sizes differed by over a quarter at 3 of 36 sites of Pd.", "The gradient at Ir is less sure than the known error says.", "At La, Pd2, Sb1, Sb2 and Sb3, a coarser mesh of k-points may change the gradient by up to a quarter, or by 0.04 × 10²¹ V/m² where it is small.", "Where the asymmetry is near 1, Vzz's sign and axis say little."]}, "run_times": {"this_property": ["Our DFT code, r²SCAN single point with electric field gradients (10 atoms, 1,690 k-points): 96 s on 4 vCPUs (Intel Xeon).", "Our DFT code, r²SCAN single point with electric field gradients on a coarser k-mesh as a check (10 atoms, 784 k-points): 72 s on 4 vCPUs (Intel Xeon).", "Our DFT code, r²SCAN single point (10 atoms, 384 k-points): 30 s on 4 vCPUs (AMD EPYC).", "Together these used 13 vCPU-minutes."]}}